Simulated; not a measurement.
{"formula": "Y2ZnO4", "space_group": "C2/m", "property": "shifts of the vibrations at Γ with pressure", "method": {"name": "harmonic modes at Γ, from force constants by perturbation theory in r²SCAN, in cells with 2% less and more volume, with the shape and atoms relaxed", "program": "The DFT code, with our own scripts for the modes and their slopes", "known_error": "In our tests on 14 insulators without moments, half of 62 measured slopes, all under 10 cm⁻¹ per GPa, were met within 0.4, and nine in ten within 1.1."}, "notes": ["A Grüneisen parameter is −d ln ν/d ln V, and a slope is that times the frequency over the bulk modulus, both at zero pressure and 0 K.", "In our tests, two codes' Grüneisen parameters differed by up to 0.15 for lines above 170 cm⁻¹, and mostly by up to 0.4 for those from 90 to 150, and none under 90 was compared. For a line near 90 cm⁻¹ that pressure softens fast, they were −5.9 and −4.4.", "Polar modes are taken at their transverse frequencies.", "The cell's angles change too, so the axes' changes needn't add up to the volume's.", "The remaining notes are on the crystal's structure and ground state.", "The gap in r²SCAN is typically 20 to 30% too narrow, by our tests."], "values": {"highest_mode_slope_cm-1_per_GPa": 5.8, "highest_mode_gruneisen_parameter": 1.02, "least_gruneisen_parameter_of_modes_from_50_cm-1": -0.2, "modes": [{"frequency_cm-1": 54, "symmetry": "Bg", "allowed_in": "Raman", "gruneisen_parameter": 1.6, "slope_cm-1_per_GPa": 0.7, "kinetic_energy_and_motion": "Zn 85%"}, {"frequency_cm-1": 74, "symmetry": "Au", "allowed_in": "infrared", "gruneisen_parameter": 2.3, "slope_cm-1_per_GPa": 1.4, "kinetic_energy_and_motion": "Zn 77%"}, {"frequency_cm-1": 90, "symmetry": "Ag", "allowed_in": "Raman", "gruneisen_parameter": 0.5, "slope_cm-1_per_GPa": 0.4, "kinetic_energy_and_motion": "Zn 78%, Y 20%"}, {"frequency_cm-1": 112, "symmetry": "Bg", "allowed_in": "Raman", "gruneisen_parameter": 1.8, "slope_cm-1_per_GPa": 1.7, "kinetic_energy_and_motion": "Y 69%, O 17%"}, {"frequency_cm-1": 116, "symmetry": "Ag", "allowed_in": "Raman", "gruneisen_parameter": 1.7, "slope_cm-1_per_GPa": 1.6, "kinetic_energy_and_motion": "Y 78%"}, {"frequency_cm-1": 118, "symmetry": "Bu", "allowed_in": "infrared", "gruneisen_parameter": -0.2, "slope_cm-1_per_GPa": -0.2, "kinetic_energy_and_motion": "Zn 64%, Y 31%"}, {"frequency_cm-1": 144, "symmetry": "Au", "allowed_in": "infrared", "gruneisen_parameter": 0.7, "slope_cm-1_per_GPa": 0.8, "kinetic_energy_and_motion": "Y 86%"}, {"frequency_cm-1": 145, "symmetry": "Bg", "allowed_in": "Raman", "gruneisen_parameter": 0.6, "slope_cm-1_per_GPa": 0.7, "kinetic_energy_and_motion": "Y 93%"}, {"frequency_cm-1": 163, "symmetry": "Ag", "allowed_in": "Raman", "gruneisen_parameter": 0.7, "slope_cm-1_per_GPa": 0.9, "kinetic_energy_and_motion": "Y 56%, Zn 28%, O 16%"}, {"frequency_cm-1": 163, "symmetry": "Bu", "allowed_in": "infrared", "gruneisen_parameter": 1.4, "slope_cm-1_per_GPa": 1.9, "kinetic_energy_and_motion": "Y 73%, Zn 15%"}, {"frequency_cm-1": 215, "symmetry": "Ag", "allowed_in": "Raman", "gruneisen_parameter": 1.9, "slope_cm-1_per_GPa": 3.3, "kinetic_energy_and_motion": "Y 62%, O 20%, Zn 18%"}, {"frequency_cm-1": 217, "symmetry": "Bu", "allowed_in": "infrared", "gruneisen_parameter": 1.6, "slope_cm-1_per_GPa": 2.8, "kinetic_energy_and_motion": "Y 52%, O 45%"}, {"frequency_cm-1": 230, "symmetry": "Au", "allowed_in": "infrared", "gruneisen_parameter": 2.32, "slope_cm-1_per_GPa": 4.3, "kinetic_energy_and_motion": "O 78%, Y 22%"}, {"frequency_cm-1": 248, "symmetry": "Ag", "allowed_in": "Raman", "gruneisen_parameter": 1.61, "slope_cm-1_per_GPa": 3.2, "kinetic_energy_and_motion": "Y 58%, Zn 21%, O 20%"}, {"frequency_cm-1": 260, "symmetry": "Bu", "allowed_in": "infrared", "gruneisen_parameter": 2.19, "slope_cm-1_per_GPa": 4.6, "kinetic_energy_and_motion": "O 37%, Y 32%, Zn 31%"}, {"frequency_cm-1": 262, "symmetry": "Au", "allowed_in": "infrared", "gruneisen_parameter": 2.0, "slope_cm-1_per_GPa": 4.2, "kinetic_energy_and_motion": "O 90%"}, {"frequency_cm-1": 263, "symmetry": "Bg", "allowed_in": "Raman", "gruneisen_parameter": 1.73, "slope_cm-1_per_GPa": 3.7, "kinetic_energy_and_motion": "O 91%"}, {"frequency_cm-1": 271, "symmetry": "Ag", "allowed_in": "Raman", "gruneisen_parameter": 1.71, "slope_cm-1_per_GPa": 3.8, "kinetic_energy_and_motion": "O 74%, Y 18%"}, {"frequency_cm-1": 285, "symmetry": "Ag", "allowed_in": "Raman", "gruneisen_parameter": 1.42, "slope_cm-1_per_GPa": 3.3, "kinetic_energy_and_motion": "Y 77%, O 22%"}, {"frequency_cm-1": 285, "symmetry": "Bu", "allowed_in": "infrared", "gruneisen_parameter": 1.62, "slope_cm-1_per_GPa": 3.8, "kinetic_energy_and_motion": "O 48%, Y 47%"}, {"frequency_cm-1": 303, "symmetry": "Bg", "allowed_in": "Raman", "gruneisen_parameter": 1.14, "slope_cm-1_per_GPa": 2.8, "kinetic_energy_and_motion": "O 97%"}, {"frequency_cm-1": 317, "symmetry": "Bu", "allowed_in": "infrared", "gruneisen_parameter": 1.7, "slope_cm-1_per_GPa": 4.4, "kinetic_energy_and_motion": "O 79%"}, {"frequency_cm-1": 327, "symmetry": "Ag", "allowed_in": "Raman", "gruneisen_parameter": 1.45, "slope_cm-1_per_GPa": 3.8, "kinetic_energy_and_motion": "O 93%"}, {"frequency_cm-1": 340, "symmetry": "Bu", "allowed_in": "infrared", "gruneisen_parameter": 1.51, "slope_cm-1_per_GPa": 4.2, "kinetic_energy_and_motion": "O 72%, Y 17%"}, {"frequency_cm-1": 356, "symmetry": "Ag", "allowed_in": "Raman", "gruneisen_parameter": 1.27, "slope_cm-1_per_GPa": 3.7, "kinetic_energy_and_motion": "O 76%"}, {"frequency_cm-1": 368, "symmetry": "Bg", "allowed_in": "Raman", "gruneisen_parameter": 1.04, "slope_cm-1_per_GPa": 3.1, "kinetic_energy_and_motion": "O 91%"}, {"frequency_cm-1": 384, "symmetry": "Au", "allowed_in": "infrared", "gruneisen_parameter": 0.81, "slope_cm-1_per_GPa": 2.5, "kinetic_energy_and_motion": "O 93%"}, {"frequency_cm-1": 392, "symmetry": "Bu", "allowed_in": "infrared", "gruneisen_parameter": 0.98, "slope_cm-1_per_GPa": 3.1, "kinetic_energy_and_motion": "O 93%"}, {"frequency_cm-1": 432, "symmetry": "Ag", "allowed_in": "Raman", "gruneisen_parameter": 1.17, "slope_cm-1_per_GPa": 4.1, "kinetic_energy_and_motion": "O 94%"}, {"frequency_cm-1": 435, "symmetry": "Bg", "allowed_in": "Raman", "gruneisen_parameter": 1.32, "slope_cm-1_per_GPa": 4.6, "kinetic_energy_and_motion": "O 95%"}, {"frequency_cm-1": 448, "symmetry": "Au", "allowed_in": "infrared", "gruneisen_parameter": 1.42, "slope_cm-1_per_GPa": 5.2, "kinetic_energy_and_motion": "O 95%"}, {"frequency_cm-1": 462, "symmetry": "Ag", "allowed_in": "Raman", "gruneisen_parameter": 0.96, "slope_cm-1_per_GPa": 3.6, "kinetic_energy_and_motion": "O 97%"}, {"frequency_cm-1": 511, "symmetry": "Bu", "allowed_in": "infrared", "gruneisen_parameter": 1.08, "slope_cm-1_per_GPa": 4.5, "kinetic_energy_and_motion": "O 90%"}, {"frequency_cm-1": 532, "symmetry": "Bu", "allowed_in": "infrared", "gruneisen_parameter": 1.07, "slope_cm-1_per_GPa": 4.6, "kinetic_energy_and_motion": "O 98%"}, {"frequency_cm-1": 604, "symmetry": "Ag", "allowed_in": "Raman", "gruneisen_parameter": 1.2, "slope_cm-1_per_GPa": 5.9, "kinetic_energy_and_motion": "O 95%"}, {"frequency_cm-1": 634, "symmetry": "Bu", "allowed_in": "infrared", "gruneisen_parameter": 1.16, "slope_cm-1_per_GPa": 6.0, "kinetic_energy_and_motion": "O 96%; stretches Zn–O"}, {"frequency_cm-1": 640, "symmetry": "Ag", "allowed_in": "Raman", "gruneisen_parameter": 1.27, "slope_cm-1_per_GPa": 6.6, "kinetic_energy_and_motion": "O 93%; stretches Zn–O"}, {"frequency_cm-1": 684, "symmetry": "Bu", "allowed_in": "infrared", "gruneisen_parameter": 1.22, "slope_cm-1_per_GPa": 6.7, "kinetic_energy_and_motion": "O 84%; stretches Zn–O"}, {"frequency_cm-1": 698, "symmetry": "Ag", "allowed_in": "Raman", "gruneisen_parameter": 1.02, "slope_cm-1_per_GPa": 5.8, "kinetic_energy_and_motion": "O 87%; stretches Zn–O"}], "bulk_modulus_GPa": 123, "percent_change_of_axes_for_1_percent_of_volume": {"a": 0.29, "b": 0.4, "c": 0.13}}, "structure": {"cell": {"a": 13.357, "b": 3.541, "c": 9.724, "beta": 121.08}, "sites": [["Y", "4i", 0.1132, 0, 0.4517], ["Y", "4i", 0.3433, 0, 0.1874], ["Zn", "4i", 0.349, 0, 0.7898], ["O", "4i", 0.0809, 0, 0.6544], ["O", "4i", 0.2548, 0, 0.3677], ["O", "4i", 0.298, 0, 0.9326], ["O", "4i", 0.4546, 0, 0.7211]], "relaxed_in": "r²SCAN", "starting_structure": "a guess, made by putting other elements into another crystal's structure, and relaxing or resizing it with learned potentials"}, "ground_state": {"method": "r²SCAN", "program": "dft", "energy_above_hull_meV_per_atom": 63, "magnetic_order": "none"}, "notes_on_the_results": {"notes": ["A separate calculation of its harmonic spectrum, by frozen waves, found no imaginary mode at its own wavevectors."]}, "run_times": {"this_property": ["r²SCAN relaxation in a fixed cell, 7 runs (14 atoms, 225 k-points): from 12 s (3 steps) to 21 s (5 steps) on 16 vCPUs (AMD EPYC), summing to 1.9 min.", "r²SCAN DFPT Γ-point phonons with their ground state, 3 runs (14 atoms, 54 k-points): 24 to 40 s each on 16 vCPUs (Intel Xeon), summing to 90 s.", "Together these used 55 vCPU-minutes."]}}